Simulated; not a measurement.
{"formula": "CaSi2", "space_group": "R-3m", "property": "Seebeck coefficient against doping and temperature", "of": {"carriers": "holes"}, "method": {"name": "Boltzmann equation at a constant relaxation time, on r²SCAN's bands with spin–orbit coupling", "program": "The DFT code and BoltzTraP2 26.3.1", "known_error": "In our tests on six undoped semimetals at 300 K, it had the wrong sign in four, and missed the measured coefficients by 9 to 177 μV/K. In later tests with the DFT code on ScAs and WSi₂, whose bands overlap by over 1 eV, it had the right signs, and missed their small coefficients by up to 7 μV/K. Our only test on a doped crystal whose bands overlap by over 0.1 eV in r²SCAN was Cu₃SbSe₄, which is really a semiconductor, and there it missed measured coefficients by up to 340 μV/K."}, "notes": ["Each mass is that of one parabolic band with as many holes and the same conductivity or Seebeck coefficient. Those are of the holes alone, and count the undoped crystal's own among them.", "The values without an axis are for grains of all orientations side by side.", "While one sign of carrier conducts, the coefficient depends on how the relaxation time changes with energy, and not on its length. The second set of values has scattering in proportion to the density of states, which in doped crystals missed measurements by more, nearly always falling short, and sometimes had the wrong sign. Among undoped semimetals it had the measured sign in CoSi, NbP, NbAs, TaAs and ScAs, but on r²SCAN's bands not in Fe₂VAl.", "Doping only moves the Fermi level in the static crystal's bands, which is crude at 10²¹ per cm³. Phonon drag and polarons are left out, and whether the crystal can be so doped or so heated isn't calculated."], "caution": "Some of these results are doubtful; see the notes after them.", "values": {"net_doping_per_cm3": [1e+18, 1e+19, 1e+20, 1e+21], "seebeck_coefficient_microvolt_per_K": {"300 K": [-35, -35, -34, 8], "600 K": [-53, -53, -51, 7], "900 K": [-61, -61, -58, -1]}, "seebeck_coefficient_with_scattering_by_density_of_states_microvolt_per_K": {"300 K": [35, 35, 43, 5], "600 K": [70, 71, 73, 20], "900 K": [70, 70, 69, 25]}, "seebeck_coefficient_by_axis_microvolt_per_K": {"a": {"300 K": [-62, -62, -61, 8], "600 K": [-94, -94, -93, -4], "900 K": [-110, -110, -108, -26]}, "c": {"300 K": [-8, -7, -7, 8], "600 K": [-9, -9, -8, 12], "900 K": [-7, -7, -5, 15]}}, "conductivity_over_relaxation_time_1e18_per_ohm_m_s": {"300 K": [89, 89, 85, 70], "600 K": [92, 92, 89, 73], "900 K": [96, 96, 93, 78]}, "conductivity_over_relaxation_time_by_axis_1e18_per_ohm_m_s": {"a": {"300 K": [69, 68, 63, 36], "600 K": [72, 71, 67, 39], "900 K": [75, 75, 71, 44]}, "c": {"300 K": [130, 130, 130, 140], "600 K": [130, 130, 130, 140], "900 K": [140, 140, 140, 150]}}, "undoped_seebeck_coefficient_microvolt_per_K": {"300 K": -35, "600 K": -53, "900 K": -61}, "undoped_seebeck_coefficient_with_scattering_by_density_of_states_microvolt_per_K": {"300 K": 35, "600 K": 70, "900 K": 70}, "undoped_seebeck_coefficient_by_axis_microvolt_per_K": {"a": {"300 K": -62, "600 K": -94, "900 K": -110}, "c": {"300 K": -8, "600 K": -9, "900 K": -7}}, "undoped_conductivity_over_relaxation_time_1e18_per_ohm_m_s": {"300 K": 89, "600 K": 92, "900 K": 96}, "undoped_conductivity_over_relaxation_time_by_axis_1e18_per_ohm_m_s": {"a": {"300 K": 69, "600 K": 72, "900 K": 75}, "c": {"300 K": 130, "600 K": 130, "900 K": 140}}, "undoped_carriers_of_each_sign_per_cm3": {"300 K": 6.3e+20, "600 K": 6.7e+20, "900 K": 7.3e+20}, "fermi_level_below_the_valence_band_top_eV": {"300 K": [0.75, 0.75, 0.76, 0.95], "600 K": [0.77, 0.77, 0.78, 0.96], "900 K": [0.79, 0.8, 0.81, 0.98]}, "conductivity_mass_in_electron_masses": {"300 K": [0.33, 0.33, 0.34, 0.4], "600 K": [0.34, 0.34, 0.35, 0.41], "900 K": [0.36, 0.36, 0.36, 0.43]}, "seebeck_mass_in_electron_masses": {"300 K": [0.27, 0.27, 0.27, 0.3], "600 K": [0.27, 0.27, 0.27, 0.3], "900 K": [0.28, 0.28, 0.28, 0.31]}, "highest_power_factor_over_relaxation_time_1e10_W_per_m_K2_s": {"300 K": 0.43, "600 K": 0.32}, "doping_at_that_power_factor_per_cm3": {"300 K": 1e+21, "600 K": 1e+21}, "seebeck_coefficient_at_that_power_factor_microvolt_per_K": {"300 K": 8, "600 K": 7}, "overlap_of_these_bands_eV": 0.87}, "structure": {"cell": {"a": 3.837, "c": 15.823}, "sites": [["Ca", "3a", 0, 0, 0], ["Si", "6c", 0, 0, 0.197]], "relaxed_in": "r²SCAN", "starting_structure": "a calculated one from the Materials Project"}, "ground_state": {"method": "r²SCAN", "program": "dft", "energy_above_hull_meV_per_atom": 0, "magnetic_order": "none"}, "notes_on_the_results": {"notes": ["The undoped crystal's own electrons and holes change the coefficient by 10 μV/K or more up to 10²⁰ per cm³ at 300 K, up to 10²¹ at 600 K and up to 10²¹ at 900 K, and the second set's often at heavier doping and lower temperature too. Those values, of which some even have their sign reversed, hang on the overlap, and on giving electrons and holes the same relaxation time. r²SCAN can close a real gap.", "The bands have an overlap of 0.87 eV, against an overlap of 0.86 eV without spin–orbit coupling. A narrow gap or an overlap can change much with the method, and these results with it.", "Within 0.3 eV of their top, the valence bands have maxima at a point near k = (0.05, 0.06, 1.49) (6 valleys). Here k is in the reciprocal axes of the conventional cell. Valleys with a barrier of under 15 meV between them count as one.", "BoltzTraP2 interpolated the bands from 585 k-points that symmetry leaves distinct, and misses further points in and around the overlap by about 2 meV.", "If the real crystal has a gap, even HSE06 may leave it too narrow or closed, since the structure was relaxed without one, which can move the bonds that set it.", "The undoped values hang on the overlap, and the coefficient above all on the assumption that electrons and holes have the same relaxation time. At 300, 600 and 900 K the two sets disagree even in its sign, so the bands alone don't settle it.", "The highest power factor is sought among the dopings of 10¹⁷ to 10²¹ per cm³ that give the coefficient the carriers' own sign, and leave the Fermi level within 0.5 eV of the overlap. At 300 and 600 K it is still rising at one of those limits. At 900 K there is no such doping. At 300 and 600 K its coefficient is under 100 μV/K in size, so the carriers' own conduction of heat would leave a poor thermoelectric."]}, "run_times": {"this_property": ["r²SCAN+SOC single point with band energies, 3 runs (3 atoms, 864 k-points): from 9 s (bands at 72 k-points) to 12 s (bands at 258 k-points) on 16 vCPUs (AMD EPYC), summing to 33 s.", "BoltzTraP2, band interpolation and Boltzmann transport (3 atoms, 6 bands, 585 irreducible k-points): 10 s on 4 vCPUs (AMD EPYC).", "BoltzTraP2, band interpolation and search for valleys (3 atoms, 6 bands, 585 irreducible k-points): 8 s on 4 vCPUs (AMD EPYC).", "Together these used 10 vCPU-minutes."]}}